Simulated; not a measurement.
{"series": "Loss of X from GeX as a radical, in the gas", "what_changes": "the ligand X", "about": "These values are gathered from the members' own records, and the series may have further members that aren't given here. A pair of members is compared in the methods that have both. The methods disagree on it if two put it in opposite orders, each by more than any stated margin, and it's otherwise too close to tell if one is within that margin. Signs are counted likewise. A percentage is null where the mean size is within the margin. Agreement between methods doesn't show that they're right.", "quantities": [{"quantity": "the reaction's enthalpy at 298 K, in kJ/mol", "methods_and_checks": ["Single points, in Gaussian bases, on PBE0-D3(BJ) structures, with shared vibrational and spin–orbit terms. CCSD(T) is in a triple-zeta basis, with MP2's correction to quadruple zeta. A member may never have been made. The check that follows covers only the members that are marked as within it. On 36 measured main-group bond enthalpies (nearly all to H, halogens or alkyls, and none of them to Ga or In), ωB97M-V is off by a mean of 10 kJ/mol (3.1%), and passes the marks that were set beforehand."], "members": [{"member": "GeH (X = H)", "note": "It's within the check.", "ωB97M-V": 270.6, "PBE0-D3(BJ)": 263.4, "r²SCAN-D4": 270.6, "ωB97M(2)": 269.2, "CCSD(T)": 268.4}, {"member": "GeMe (X = Me)", "note": "It's within the check.", "ωB97M-V": 251.9, "PBE0-D3(BJ)": 250.7, "r²SCAN-D4": 241.0, "ωB97M(2)": 253.2, "CCSD(T)": 245.6}, {"member": "GeEt (X = Et)", "note": "It's within the check.", "ωB97M-V": 227.1, "PBE0-D3(BJ)": 225.3, "r²SCAN-D4": 215.2, "ωB97M(2)": 231.4, "CCSD(T)": 226.0}, {"member": "GeF (X = F)", "note": "It's within the check.", "ωB97M-V": 506.7, "PBE0-D3(BJ)": 497.9, "r²SCAN-D4": 512.3, "ωB97M(2)": 506.5, "CCSD(T)": 497.6}, {"member": "GeCl (X = Cl)", "note": "It's within the check.", "ωB97M-V": 390.0, "PBE0-D3(BJ)": 392.7, "r²SCAN-D4": 399.6, "ωB97M(2)": 386.6, "CCSD(T)": 377.5}, {"member": "GeBr (X = Br)", "note": "It's within the check.", "ωB97M-V": 324.7, "PBE0-D3(BJ)": 339.2, "r²SCAN-D4": 346.5, "ωB97M(2)": 332.1, "CCSD(T)": 326.5}, {"member": "GeI (X = I)", "note": "It's within the check. GeI has a degenerate ground state, whose spin–orbit lowering (about 9 kJ/mol to first order) is treated only roughly, and may be missed in part or wholly. Every method shares that error. Ge has a degenerate ground state, whose spin–orbit lowering (about 12 kJ/mol to first order) is treated only roughly, and may be missed in part or wholly. Every method shares that error.", "ωB97M-V": 257.8, "PBE0-D3(BJ)": 278.4, "r²SCAN-D4": 281.9, "ωB97M(2)": 269.1, "CCSD(T)": 265.2}, {"member": "Ge(NMe2) (X = NMe2, dimethylamido)", "ωB97M-V": 300.9, "PBE0-D3(BJ)": 301.0, "r²SCAN-D4": 300.5, "ωB97M(2)": 313.2, "CCSD(T)": 309.0}, {"member": "Ge(OH) (X = OH, hydroxo)", "ωB97M-V": 404.6, "PBE0-D3(BJ)": 399.1, "r²SCAN-D4": 406.9, "ωB97M(2)": 410.4, "CCSD(T)": 401.1}], "agreement": {"margin": 4.0, "all methods": {"on_each_member's_sign": {"agree": 9, "disagree": 0}, "on_each_pair's_order": {"agree": 35, "disagree": 1}}, "PBE0-D3(BJ) against ωB97M-V": {"on_each_member's_sign": {"agree": 9, "disagree": 0}, "on_each_pair's_order": {"agree": 35, "disagree": 1}, "mean_difference": 1.49, "mean_absolute_difference_as_percent_of_the_mean_size": 2.1, "mean_absolute_difference_in_changes_between_members_as_percent_of_their_mean_size": 10.6}, "r²SCAN-D4 against ωB97M-V": {"on_each_member's_sign": {"agree": 9, "disagree": 0}, "on_each_pair's_order": {"agree": 35, "disagree": 1}, "mean_difference": 4.47, "mean_absolute_difference_as_percent_of_the_mean_size": 3.0, "mean_absolute_difference_in_changes_between_members_as_percent_of_their_mean_size": 14.1}, "ωB97M(2) against ωB97M-V": {"on_each_member's_sign": {"agree": 9, "disagree": 0}, "on_each_pair's_order": {"agree": 35, "disagree": 0, "too_close_to_tell": 1}, "mean_difference": 4.16, "mean_absolute_difference_as_percent_of_the_mean_size": 1.6, "mean_absolute_difference_in_changes_between_members_as_percent_of_their_mean_size": 6.4}, "CCSD(T) against ωB97M-V": {"on_each_member's_sign": {"agree": 9, "disagree": 0}, "on_each_pair's_order": {"agree": 35, "disagree": 0, "too_close_to_tell": 1}, "mean_difference": -1.93, "mean_absolute_difference_as_percent_of_the_mean_size": 1.8, "mean_absolute_difference_in_changes_between_members_as_percent_of_their_mean_size": 7.9}}}, {"quantity": "the length of the bond that breaks, in Å", "methods_and_checks": ["Relaxed in PBE0-D3(BJ), in the DFT code. On 33 measured gas-phase bond lengths, PBE0-D3(BJ) is off by a mean of 0.009 Å (0.5%), and passes the marks that were set beforehand."], "members": [{"member": "GeH (X = H)", "PBE0-D3(BJ)": 1.597}, {"member": "GeMe (X = Me)", "PBE0-D3(BJ)": 1.985}, {"member": "GeEt (X = Et)", "PBE0-D3(BJ)": 1.99}, {"member": "GeF (X = F)", "PBE0-D3(BJ)": 1.752}, {"member": "GeCl (X = Cl)", "PBE0-D3(BJ)": 2.172}, {"member": "GeBr (X = Br)", "PBE0-D3(BJ)": 2.321}, {"member": "GeI (X = I)", "PBE0-D3(BJ)": 2.525}, {"member": "Ge(NMe2) (X = NMe2, dimethylamido)", "PBE0-D3(BJ)": 1.818}, {"member": "Ge(OH) (X = OH, hydroxo)", "PBE0-D3(BJ)": 1.783}]}]}